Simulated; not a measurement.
{"material": "amorphous Sn₅₉Al₂₅Ga₁₆ oxide", "nominal_atomic_percent": {"Al": 8.94, "Ga": 5.72, "O": 64.22, "Sn": 21.11}, "how_its_cells_were_made": "The learned potential PET-MAD-S 1.6 cooled 6 melts of about 100 atoms (starting temperature 3200 to 4000 K) at 71 to 87 K/ps, with its pressure corrected to DFT's, to 45% of their starting temperature, and then to 300 K in a few ps. VASP, in r²SCAN+rVV10 without spin, then relaxed each glass's atoms and volume at 0 K. Springs kept the hot anions from pairing. So fast a quench leaves more disorder than a real glass has, and the composition may really crystallise or unmix.", "cell": "Number 5 of 6. One cell's values scatter about the glass's.", "atoms_in_the_cell": {"Al": 9, "Ga": 5, "O": 63, "Sn": 21}, "structure": {"method": "A learned potential's quench, last relaxed in r²SCAN+rVV10 by our DFT code.", "cubic_cell_side_angstrom": 10.488, "positions_angstrom": {"Al": [[8.2, 4.52, 4.38], [2.75, 7.77, 9.89], [8.69, 7.79, 5.21], [4.36, 9.23, 7.97], [4.4, 2.48, 1.76], [7.1, 0.8, 1.05], [10.22, 7.48, 0.65], [1.84, 3.18, 3.1], [8.71, 2.92, 7.21]], "Ga": [[6.5, 5.04, 1.64], [0.25, 6.39, 3.75], [7.62, 3.31, 9.8], [7.61, 5.45, 6.9], [1.02, 9.53, 4.68]], "O": [[0.98, 0.32, 0.47], [8.63, 8.64, 6.72], [6.48, 1.85, 10.16], [2.8, 8.29, 8.16], [1.96, 4.38, 8.55], [8.92, 1.0, 0.82], [6.94, 6.86, 7.92], [0.07, 3.25, 10.32], [0.38, 2.26, 2.56], [3.24, 8.15, 1.14], [5.49, 2.48, 4.98], [1.5, 4.64, 2.24], [6.94, 1.79, 7.33], [0.93, 7.11, 2.16], [3.83, 0.74, 1.36], [4.84, 8.19, 6.51], [2.87, 6.01, 10.45], [5.17, 8.55, 2.92], [9.31, 1.44, 6.35], [2.66, 8.5, 4.72], [7.97, 4.02, 0.97], [1.53, 9.88, 2.85], [4.33, 0.35, 6.91], [3.88, 5.79, 3.53], [3.52, 2.8, 3.34], [9.28, 8.63, 1.72], [6.43, 9.73, 8.26], [4.14, 10.3, 9.4], [6.84, 6.83, 1.09], [4.93, 4.2, 1.15], [3.43, 3.44, 5.97], [7.48, 10.49, 2.7], [7.26, 8.04, 4.2], [8.87, 7.77, 9.71], [1.44, 1.32, 8.6], [0.94, 8.14, 9.98], [10.38, 3.79, 7.18], [6.71, 9.53, 0.52], [5.25, 4.84, 8.9], [3.97, 2.41, 8.91], [8.77, 2.21, 8.84], [6.08, 1.94, 2.17], [3.19, 5.93, 6.83], [1.04, 3.44, 4.72], [1.68, 0.9, 5.15], [5.78, 5.45, 6.03], [7.87, 3.83, 5.99], [2.87, 2.88, 0.69], [10.13, 5.72, 0.29], [4.37, 0.11, 4.12], [1.27, 5.96, 5.24], [4.87, 7.76, 9.2], [8.53, 2.67, 3.87], [0.8, 9.0, 6.61], [0.28, 6.52, 7.79], [10.19, 8.02, 4.38], [6.86, 10.45, 5.35], [8.57, 6.07, 5.42], [9.45, 5.12, 3.19], [9.38, 10.2, 8.61], [9.87, 0.05, 4.03], [8.3, 4.56, 8.5], [6.61, 4.73, 3.49]], "Sn": [[2.1, 7.51, 6.36], [7.99, 0.03, 7.1], [4.98, 6.34, 7.64], [10.25, 1.25, 9.64], [7.21, 8.51, 2.22], [3.61, 4.2, 9.8], [10.32, 1.86, 4.68], [3.62, 1.48, 5.4], [4.85, 4.39, 4.6], [6.89, 1.48, 3.97], [10.19, 8.39, 8.24], [5.47, 1.2, 8.5], [2.76, 6.26, 1.97], [5.5, 9.0, 4.85], [3.46, 9.63, 2.49], [10.46, 4.86, 8.96], [10.03, 4.08, 1.55], [6.89, 8.06, 9.59], [1.72, 4.37, 6.48], [10.23, 10.47, 2.04], [2.73, 1.11, 10.07]]}}, "density": {"method": "The volume that VASP's r²SCAN+rVV10 gave after the learned potential's quench.", "known_error": "It was 4% from the measured density (root mean square) in 45 oxide glasses and dense films.", "g_per_cm3": 5.89}, "thermal_conductivity": {"method": "Calculated by the harmonic theory of Allen and Feldman, in r²SCAN+rVV10 without spin, by our plane-wave PAW DFT code. That relaxed the cell's atoms again at its volume, to 0.003 eV/Å, and found its force constants by perturbation theory, at 500 eV and Γ. They were interpolated to 4×4×4 wavevectors, with the long-ranged forces of the Born charges. A mode's diffusivity sums its couplings to the others by the heat flux, and we gave that sum's delta function a Gaussian's standard deviation of 1.3 meV, which is four spacings of the lower half of the modes. The modes have Bose–Einstein statistics, and the structure is frozen at every temperature. Anharmonicity, the long free paths of sound waves, any electrons' heat and a film's interfaces are left out.", "known_error": "It usually reads low, and it failed its check on films. For about 55 bulk oxide glasses at room temperature, it gave a median 0.8 of the measured value, and 0.65 to 1.1 for eight in ten. About a quarter of those were measured as diffusivities, which we multiplied by our own heat capacities. For 19 oxide and nitride films the median was 0.8 too, but that range was 0.5 to 1.6, and it predicted the changes between one laboratory's films no better than assuming none. In–Zn and In–Ga–Zn oxides read 0.45 to 0.75, and no oxide of Hf or Zr could be checked. Other temperatures are nearly unchecked, and the cold values can be much lower still, as Si₃N₄'s was at 100 K.", "at_300_k_w_per_m_k": 0.865, "along_x_y_and_z_at_300_k_w_per_m_k": [0.816, 0.876, 0.903], "by_temperature_w_per_m_k": {"100 K": 0.426, "150 K": 0.592, "200 K": 0.714, "250 K": 0.802, "300 K": 0.865, "400 K": 0.945, "500 K": 0.99, "600 K": 1.02}}, "dielectric_response": {"method": "Perturbation theory in r²SCAN+rVV10 by our DFT code, on a shifted 2×2×2 mesh, with the ions' part from the harmonic modes at Γ. One soft mode can dominate that part in a cell.", "known_error": "These weren't themselves checked against measurements. In 356 oxide cells both constants were a median 2% above those of a method in VASP, whose static constant erred by about 25% against measured oxides. That one was 1.6 to 1.8 times too high for five of nine films with much La or Zr, and only 0.4 to 0.6 of the four highest measured constants, those of Nb₂O₅, SrTa₂O₆, LaLuO₃ and a bismuth borate.", "electronic_dielectric_constant": 3.95, "static_dielectric_constant": 12.7, "mean_born_charges_e": {"Al": 2.97, "Ga": 3.11, "O": -2.03, "Sn": 4.09}}, "run_times": ["r²SCAN+rVV10 relaxation, perturbation theory with a field and Allen–Feldman sums in our DFT code (98 atoms): 547 s on 16 vCPUs (AMD EPYC)."]}